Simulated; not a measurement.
{"formula": "SrY2PdO5", "space_group": "P4/mbm", "property": "phonon spectrum", "method": {"name": "harmonic phonons by finite displacements in r²SCAN", "program": "Our DFT code for the forces and phonopy 4.13 for the interpolation, with our own scripts for the force constants and sums", "known_error": "In our tests of r²SCAN, 11 of 136 crystals with a measured structure had an imaginary mode, and in 7 crystals whose lowest mode was at 20i to 73i cm⁻¹, VASP's lay within 9 cm⁻¹ of it."}, "notes": ["The force constants are from frozen waves at 6 distinct wavevectors, on a superlattice that is at least 11 Å across.", "The LO–TO splitting is from Born charges and ε∞ found by perturbation theory in our DFT code with r²SCAN.", "The optical frequencies at Γ are without the shift of the longitudinal modes.", "The zone's boundary is listed only where a wave doubles the cell.", "The dispersion's lines are in the reciprocal axes of the conventional cell, and run from Γ up to the wave that doubles the primitive cell. A point with * is interpolated, which is least sure for the lowest branches, and can make a real mode imaginary. At ζ = 0 the longitudinal modes have their shift for that direction.", "A negative frequency is an imaginary one.", "The remaining notes are on the crystal's structure and ground state.", "In our tests on compounds of Rh, Ir, Pd, Pt or Au with oxygen or a halogen, the gap in r²SCAN was typically 30 to 50% narrower than HSE06's, which may itself be too wide."], "caution": "Some of these results are doubtful; see the notes after them.", "structure": {"cell": {"a": 6.458, "c": 5.795}, "sites": [["Sr", "2a", 0, 0, 0], ["Y", "4h", 0.173, 0.673, 0.5], ["Pd", "2d", 0, 0.5, 0], ["O", "2b", 0, 0, 0.5], ["O", "8k", 0.3556, 0.8556, 0.2542]], "relaxed_in": "r²SCAN", "starting_structure": "a calculated one from the Alexandria database"}, "values": {"has_imaginary_modes": true, "most_imaginary_frequency_cm-1": -96, "most_imaginary_at": "Z", "highest_frequency_cm-1": 748, "optical_frequencies_at_gamma_cm-1": [-19, 41, 60, 92, 92, 97, 97, 97, 99, 99, 135, 135, 144, 170, 170, 173, 173, 177, 190, 209, 210, 210, 213, 217, 224, 235, 235, 240, 240, 303, 311, 321, 326, 326, 353, 355, 369, 369, 374, 376, 391, 452, 452, 626, 633, 654, 654, 697, 697, 733, 746], "highest_longitudinal_frequency_at_gamma_cm-1": 747, "frequencies_at_zone_boundary_cm-1": {"Z": [-96, 40, 65, 65, 67, 67, 92, 92, 97, 106, 132, 132, 143, 143, 157, 158, 158, 164, 172, 182, 182, 200, 200, 208, 211, 211, 223, 223, 237, 249, 273, 273, 282, 293, 300, 300, 319, 324, 373, 373, 373, 384, 418, 423, 453, 453, 630, 630, 678, 702, 702, 705, 737, 742], "M": [31, 31, 54, 54, 80, 80, 103, 103, 103, 103, 111, 111, 111, 111, 119, 119, 133, 133, 159, 159, 171, 171, 197, 197, 224, 224, 236, 236, 250, 250, 259, 259, 317, 317, 342, 342, 353, 353, 357, 357, 360, 360, 404, 404, 486, 486, 630, 630, 653, 653, 698, 698, 748, 748], "X": [39, 39, 67, 67, 75, 75, 96, 96, 104, 104, 117, 117, 131, 131, 140, 140, 149, 149, 161, 161, 178, 178, 187, 187, 210, 210, 215, 215, 241, 241, 282, 282, 305, 305, 344, 344, 345, 345, 358, 358, 363, 363, 426, 426, 456, 456, 629, 629, 654, 654, 714, 714, 744, 744], "R": [55, 55, 70, 70, 84, 84, 88, 88, 117, 117, 135, 135, 149, 149, 153, 153, 170, 170, 178, 178, 184, 184, 198, 198, 203, 203, 230, 230, 248, 248, 267, 267, 298, 298, 304, 304, 312, 312, 381, 381, 382, 382, 416, 416, 432, 432, 630, 630, 690, 690, 716, 716, 716, 716], "A": [56, 56, 80, 80, 88, 88, 93, 93, 129, 129, 142, 142, 144, 144, 172, 172, 180, 180, 187, 187, 188, 188, 193, 193, 206, 206, 213, 213, 222, 222, 260, 260, 292, 292, 324, 324, 326, 326, 371, 371, 373, 373, 408, 408, 435, 435, 630, 630, 701, 701, 705, 705, 714, 714]}, "dispersion_cm-1": {"(ζ, 0, 0)": {"ζ = 0": [-19, 0, 0, 0, 41, 60, 92, 92, 97, 97, 99, 99, 108, 135, 144, 146, 170, 170, 173, 177, 190, 190, 209, 210, 213, 217, 222, 224, 235, 240, 240, 303, 304, 311, 321, 326, 330, 353, 355, 369, 374, 376, 391, 452, 452, 458, 626, 633, 654, 654, 697, 733, 741, 746], "ζ = 1/4*": [26, 44, 45, 48, 59, 72, 86, 97, 98, 100, 102, 106, 119, 134, 135, 144, 159, 168, 168, 172, 177, 187, 196, 201, 206, 214, 220, 223, 239, 245, 254, 297, 304, 312, 321, 336, 337, 353, 356, 367, 369, 370, 402, 445, 454, 457, 627, 632, 654, 654, 702, 726, 743, 745], "ζ = 1/2": [39, 39, 67, 67, 75, 75, 96, 96, 104, 104, 117, 117, 131, 131, 140, 140, 149, 149, 161, 161, 178, 178, 187, 187, 210, 210, 215, 215, 241, 241, 282, 282, 305, 305, 344, 344, 345, 345, 358, 358, 363, 363, 426, 426, 456, 456, 629, 629, 654, 654, 714, 714, 744, 744]}, "(ζ, ζ, 0)": {"ζ = 0": [-19, 0, 0, 0, 41, 60, 92, 92, 97, 97, 99, 99, 108, 135, 144, 146, 170, 170, 173, 177, 190, 190, 209, 210, 213, 217, 222, 224, 235, 240, 240, 303, 304, 311, 321, 326, 330, 353, 355, 369, 374, 376, 391, 452, 452, 458, 626, 633, 654, 654, 697, 733, 741, 746], "ζ = 1/4*": [30, 42, 51, 55, 69, 81, 91, 92, 97, 99, 105, 112, 125, 130, 138, 138, 153, 156, 164, 168, 171, 171, 179, 194, 212, 217, 233, 234, 236, 251, 251, 286, 310, 312, 327, 343, 345, 353, 356, 362, 365, 375, 389, 432, 465, 472, 628, 631, 654, 654, 698, 718, 745, 748], "ζ = 1/2": [31, 31, 54, 54, 80, 80, 103, 103, 103, 103, 111, 111, 111, 111, 119, 119, 133, 133, 159, 159, 171, 171, 197, 197, 224, 224, 236, 236, 250, 250, 259, 259, 317, 317, 342, 342, 353, 353, 357, 357, 360, 360, 404, 404, 486, 486, 630, 630, 653, 653, 698, 698, 748, 748]}, "(0, 0, ζ)": {"ζ = 0": [-19, 0, 0, 0, 60, 92, 92, 97, 97, 97, 99, 99, 111, 135, 135, 144, 170, 170, 173, 173, 177, 190, 209, 210, 210, 213, 222, 224, 235, 235, 240, 240, 303, 321, 326, 326, 335, 353, 369, 369, 374, 376, 391, 412, 452, 452, 626, 654, 654, 697, 697, 733, 746, 747], "ζ = 1/4*": [-72, 37, 37, 50, 84, 84, 88, 96, 96, 97, 122, 126, 126, 144, 144, 152, 154, 154, 176, 176, 186, 187, 200, 201, 201, 209, 227, 227, 229, 241, 266, 266, 297, 310, 313, 313, 323, 335, 371, 371, 375, 380, 407, 417, 452, 452, 641, 641, 646, 701, 701, 732, 734, 745], "ζ = 1/2": [-96, 40, 65, 65, 67, 67, 92, 92, 97, 106, 132, 132, 143, 143, 157, 158, 158, 164, 172, 182, 182, 200, 200, 208, 211, 211, 223, 223, 237, 249, 273, 273, 282, 293, 300, 300, 319, 324, 373, 373, 373, 384, 418, 423, 453, 453, 630, 630, 678, 702, 702, 705, 737, 742]}}, "density_of_states": {"bin_width_cm-1": 40, "percent_of_modes": [1, 7, 11, 12, 12, 9, 6, 6, 6, 7, 4, 3, 0, 0, 0, 3, 4, 4, 4], "percent_imaginary": 0.6}, "mean_frequency_cm-1": null, "zero_point_energy_meV_per_atom": null, "vibrational_entropy_J_per_K_mol_atoms": null, "isochoric_heat_capacity_J_per_K_mol_atoms": null}, "ground_state": {"method": "r²SCAN", "program": "our DFT code", "energy_above_hull_meV_per_atom": 56, "magnetic_order": "none"}, "notes_on_the_results": {"notes": ["There are imaginary modes at 2 of the 6 wavevectors that were calculated. The lowest calculated mode is 96i cm⁻¹ at Z. It has 100% of its kinetic energy on O. O moves furthest. So the crystal would distort at 0 K, unless zero-point motion prevents it. Heat can make such a structure stable, which harmonic phonons can't show.", "The sums over the modes don't count as values, since they need every mode to be real. With every imaginary mode, which is 0.6% of all, taken as a real one of the same size, the sums over the zone give a mean frequency of 287 cm⁻¹, a zero-point energy of 53.5 meV per atom, and at 298 K an entropy of 25.6 and a heat capacity of 20.6 J/(K·mol of atoms). The lowest gap in the spectrum runs from 486 to 626 cm⁻¹."]}, "run_times": {"this_property": ["Our DFT code, r²SCAN single point (18 atoms, 128 k-points): 21 s on 4 vCPUs (AMD EPYC).", "Our DFT code, r²SCAN single point, 42 runs: from 12 s (18 atoms, 128 k-points) to 41 s (36 atoms, 64 k-points) on 16 vCPUs (AMD EPYC), summing to 19 min.", "Our DFT code, r²SCAN DFPT permittivity and Born charges with their ground state (18 atoms, 54 k-points, further k-points of its own for the field's response): 14 s on 16 vCPUs (AMD EPYC).", "phonopy, phonon spectrum and thermal properties from given force constants (18 atoms): 3 s on 4 vCPUs (AMD EPYC).", "phonopy, phonon density of states from given force constants (18 atoms): 1 s on 4 vCPUs (AMD EPYC).", "phonopy, phonon dispersion from given force constants (18 atoms): 1 s on 4 vCPUs (AMD EPYC).", "Together these used 5.2 vCPU-hours."]}}